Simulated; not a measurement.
{"formula": "Mg30ZnMnO32", "space_group": "P4/mmm", "property": "magnetic ground state among collinear orders", "method": {"name": "r²SCAN+U (U = 1.7 eV on Mn)", "program": "dft", "known_error": "On oxides and halides with a U in our tests, it told rightly whether a magnet has a net moment or is an antiferromagnet in 158 of 184, missed measured ordered moments by 0.3 μB on average, and gave an order to 10 of 11 that really have none. Its competing phases and elements may have used any of our builds. Put on one zero, their energies agreed within 0.13 meV per atom in nine of ten, but about one magnetic run in fifty ended in another state."}, "notes": ["The moments are spins alone, and a site's is that within a sphere whose radius is about 0.4 of its atom's shortest bond.", "A label such as O2 counts that element's sites, in the structure's order.", "In our tests on oxides of divalent Mn or Ni, the gap in r²SCAN with a U was mostly too narrow, by up to 1.8 eV."], "caution": "Some of these results are doubtful; see the notes after them.", "values": {"magnetic_order": "ferromagnetic", "kind_of_order_is_decided_in_this_method": false, "net_moment_μB_per_formula_unit": 5.0, "magnetisation_T": 0.097, "site_moments_μB": {"Mn": 4.19, "O2": 0.04, "O7": 0.04}, "list_of_orders": [{"order": "spins opposed in 1/3 of the Mn–Mn pairs at 8.43 Å", "energy_meV_per_magnetic_atom": 0.0}, {"order": "spins opposed in 2/3 of the Mn–Mn pairs at 8.43 Å", "energy_meV_per_magnetic_atom": 0.0}, {"order": "parallel spins", "energy_meV_per_magnetic_atom": 0}, {"order": "spins opposed in all of the Mn–Mn pairs at 8.43 Å", "energy_meV_per_magnetic_atom": 0.1}]}, "structure": {"cell": {"a": 8.434, "c": 8.428}, "sites": [["Mg", "1a", 0, 0, 0], ["Mg", "1b", 0, 0, 0.5], ["Mg", "2e", 0, 0.5, 0.5], ["Mg", "2f", 0, 0.5, 0], ["Mg", "4j", 0.25, 0.25, 0], ["Mg", "4k", 0.2491, 0.2491, 0.5], ["Mg", "8s", 0.25, 0, 0.2499], ["Mg", "8t", 0.2489, 0.5, 0.2488], ["Zn", "1c", 0.5, 0.5, 0], ["Mn", "1d", 0.5, 0.5, 0.5], ["O", "2g", 0, 0, 0.2499], ["O", "2h", 0.5, 0.5, 0.2454], ["O", "4i", 0, 0.5, 0.2495], ["O", "4l", 0.2495, 0, 0], ["O", "4m", 0.2491, 0, 0.5], ["O", "4n", 0.2457, 0.5, 0], ["O", "4o", 0.2435, 0.5, 0.5], ["O", "8r", 0.2504, 0.2504, 0.25]], "relaxed_in": "r²SCAN+U (U = 1.7 eV on Mn)", "starting_structure": "a calculated one from the Materials Project"}, "ground_state": {"method": "r²SCAN+U", "program": "dft", "energy_above_hull_meV_per_atom": 7}, "notes_on_the_results": {"notes": ["By their coarse meshes of k-points, the list's energies can be several meV off.", "The magnetic order is undecided, since the lowest states are too close to rank with confidence. One of them has opposed spins and no net moment, and the values are for another. The spins lie 8.4 Å or more apart and hardly couple, so they would be paramagnetic at all but the lowest temperatures.", "This is the lowest state found from six collinear starts. The list's distances and energies, per Mn, are from rougher runs with fewer k-points, on the structure relaxed from parallel spins. With the full k-points, and relaxed only where that promised a gain, the best other state lies within 0.1 meV per Mn of it. In the rougher runs, an opposed order at +0.1 meV per Mn has a gap in r²SCAN+U that is 0.15 eV wider than parallel spins'."]}}